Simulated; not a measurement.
{"formula": "Sc2Pt4AlSn", "space_group": "Amm2", "property": "Bader charges", "method": {"name": "r²SCAN, with Bader's analysis of the density", "program": "our DFT code", "known_error": "In our tests on over 100 crystals, our DFT code's and VASP's mean charges of an element differed by 0.01 e in the median, and by about 0.3 e at most, in perchlorates, where our DFT code's match a calculation with all the electrons."}, "notes": ["A Bader charge is not an oxidation state: in a salt it's usually smaller, and in an alloy it also counts how the atoms share the space.", "Our own script averages the atoms' charges, and gives any maximum of the density on a bond between two like atoms of a non-metal or metalloid to those atoms.", "Electrons between the atoms, as in an electride, count as an atom's unless the density has a maximum there.", "The values leave out spin–orbit coupling."], "structure": {"cell": {"a": 7.267, "b": 3.463, "c": 11.155}, "sites": [["Sc", "2a", 0, 0, 0], ["Sc", "2b", 0.5, 0, 0.0566], ["Pt", "4c", 0.1933, 0, 0.6559], ["Pt", "4c", 0.2875, 0, 0.41], ["Al", "2a", 0, 0, 0.2721], ["Sn", "2b", 0.5, 0, 0.7843]], "relaxed_in": "r²SCAN", "starting_structure": "a calculated one from the Open Quantum Materials Database"}, "values": {"mean_charges_e": {"Sc": 1.7, "Pt": -1.48, "Al": 1.91, "Sn": 0.59}, "mean_basin_volumes_Å3": {"Sc": 10.3, "Pt": 24.0, "Al": 6.6, "Sn": 17.1}}, "ground_state": {"method": "r²SCAN", "program": "our DFT code", "energy_above_hull_meV_per_atom": 87, "magnetic_order": "none"}, "run_times": {"this_property": ["Our DFT code, r²SCAN single point with Bader charges (8 atoms, 750 k-points): 55 s on 4 vCPUs (AMD EPYC)."]}}